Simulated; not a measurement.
{"formula": "Cu7P12S9Br7", "space_group": "P6_3mc", "property": "effective masses", "method": {"name": "r²SCAN without spin–orbit coupling or phonons, as the bare bands' conductivity masses, averaged over each edge's carriers at 300 K", "program": "The DFT code and BoltzTraP2 26.3.1", "known_error": "We have no test on bands as narrow as its holes', whose masses depend strongly on the functional, and whose real carriers often hop as small polarons, while in our tests the electrons' masses of 12 semiconductors were 8% off HSE06's."}, "notes": ["A carrier's mass is the harmonic mean over directions.", "The distance to the next band is the least at one k-point, among the states within 0.1 eV of the edge.", "Spin–orbit coupling splits a degenerate valence top, and can make the holes' density-of-states mass lighter.", "Values are capped at 50 mₑ. A heavier mass is only rough, and the interpolation's noise can make it far too light.", "The remaining notes are on the crystal's structure and ground state.", "r²SCAN puts Cu's and Ag's filled d levels too high, so such a compound's gap is typically 0.6 to 1.1 eV too narrow, and can close."], "structure": {"cell": {"a": 16.816, "c": 6.516}, "sites": [["Cu", "2b", "1/3", "2/3", 0], ["Cu", "6c", 0.0812, 0.9188, 0.0294], ["Cu", "6c", 0.4527, 0.5473, 0.5194], ["P", "6c", 0.1507, 0.8493, 0.1373], ["P", "6c", 0.2607, 0.7393, 0.12], ["P", "12d", 0.1681, 0.4749, 0.3957], ["S", "6c", 0.2048, 0.7952, 0.9209], ["S", "12d", 0.072, 0.3394, 0.3216], ["Br", "2b", "1/3", "2/3", 0.6333], ["Br", "6c", 0.0779, 0.9221, 0.6524], ["Br", "6c", 0.468, 0.532, 0.887]], "relaxed_in": "r²SCAN", "starting_structure": "a calculated one from the Open Quantum Materials Database"}, "values": {"electron_mass_mₑ": 2.3, "electron_masses_by_direction_mₑ": {"in the ab plane": "over 50", "along c": 0.76}, "electron_density_of_states_mass_mₑ": 5.3, "effective_density_of_conduction_states_at_300_K_per_cm3": 3.1e+20, "conduction_bottom_at": "H", "distance_to_the_next_conduction_band_eV": 0.0, "hole_mass_mₑ": 3.2, "hole_masses_by_direction_mₑ": {"in the ab plane": 5.4, "along c": 1.7}, "hole_density_of_states_mass_mₑ": 3.9, "effective_density_of_valence_states_at_300_K_per_cm3": 2e+20, "valence_top_at": "Γ", "distance_to_the_next_valence_band_eV": 0.0}, "ground_state": {"method": "r²SCAN", "program": "dft", "energy_above_hull_meV_per_atom": 0, "magnetic_order": "none"}, "notes_on_the_results": {"notes": ["Electrons, whose edge lies at H: 130 mₑ in the ab plane and 0.76 along c, with a harmonic mean of 2.25. Their density-of-states mass, with all bands and valleys, is 5.31 mₑ. Two bands meet at the edge, to within 5 meV.", "Two bands meet at the valence top, to within 5 meV."]}, "run_times": {"this_property": ["r²SCAN single point with band energies, 7 runs (70 atoms, 16 k-points): from 1.8 min (bands at 12 k-points) to 13 min (bands at 160 k-points) on 16 vCPUs (Intel Xeon), summing to 57 min.", "BoltzTraP2, band interpolation and Boltzmann transport (70 atoms, 19 bands, 133 irreducible k-points): 4 s on 4 vCPUs (Intel Xeon).", "Together these used 15 vCPU-hours."]}}